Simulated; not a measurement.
{"material": "amorphous Si₅₇Ba₂₅Al₁₂B₆ oxynitride with 57% N", "nominal_atomic_percent": {"Al": 5.24, "B": 2.62, "Ba": 10.91, "N": 32.13, "O": 24.24, "Si": 24.87}, "how_its_cells_were_made": "The learned potential PET-MAD-S 1.6 cooled 6 melts of about 99 atoms (starting temperature 4000 to 4400 K) at 110 to 120 K/ps, with its pressure corrected to DFT's, to 45% of their starting temperature, and then to 300 K in a few ps. VASP, in r²SCAN+rVV10 without spin, then relaxed each glass's atoms and volume at 0 K. Springs kept the hot anions from pairing. So fast a quench leaves more disorder than a real glass has, and the composition may really crystallise or unmix.", "caution": "Some of these results are doubtful; see the notes after them.", "cells": 6, "density": {"method": "The volume that VASP's r²SCAN+rVV10 gave after the learned potential's quench.", "known_error": "It was 4% from the measured density (root mean square) in 45 oxide glasses and dense films.", "g_per_cm3": 3.66}, "thermal_conductivity": {"method": "Calculated by the harmonic theory of Allen and Feldman, in r²SCAN+rVV10 without spin, by our plane-wave PAW DFT code. That relaxed each cell's atoms again at its volume, to 0.003 eV/Å, and found its force constants by perturbation theory, at 500 eV and Γ. They were interpolated to 4×4×4 wavevectors, with the long-ranged forces of the Born charges. A mode's diffusivity sums its couplings to the others by the heat flux, and we gave that sum's delta function a Gaussian's standard deviation of 1.4 to 1.5 meV, which is four spacings of the lower half of the modes. The modes have Bose–Einstein statistics, and the structure is frozen at every temperature. Anharmonicity, the long free paths of sound waves, any electrons' heat and a film's interfaces are left out.", "known_error": "It usually reads low, and it failed its check on films. For about 55 bulk oxide glasses at room temperature, it gave a median 0.8 of the measured value, and 0.65 to 1.1 for eight in ten. About a quarter of those were measured as diffusivities, which we multiplied by our own heat capacities. For 19 oxide and nitride films the median was 0.8 too, but that range was 0.5 to 1.6, and it predicted the changes between one laboratory's films no better than assuming none. In–Zn and In–Ga–Zn oxides read 0.45 to 0.75, and no oxide of Hf or Zr could be checked. Other temperatures are nearly unchecked, and the cold values can be much lower still, as Si₃N₄'s was at 100 K.", "numerical_tests": "In tests on three to fourteen oxide cells each, other k-points, a higher cutoff or HSE06 moved the value at 300 K by under 2%. Twice the atoms moved Al₂O₃'s by 2%, and SiO₂'s by −1 ± 8%. VASP's force constants, with our own sum, agreed within 3% in two cells.", "at_300_k_w_per_m_k": 0.652, "its_standard_error_over_the_cells": 0.02, "by_cell_at_300_k_w_per_m_k": {"1": 0.651, "2": 0.699, "3": 0.613, "4": 0.746, "5": 0.58, "6": 0.624}, "thermal_diffusivity_at_300_k_mm2_per_s": 0.361, "by_temperature_w_per_m_k": {"100 K": 0.302, "150 K": 0.433, "200 K": 0.529, "250 K": 0.599, "300 K": 0.652, "400 K": 0.724, "500 K": 0.767, "600 K": 0.794}}, "minimum_thermal_conductivity": {"method": "Cahill and Pohl's formula, for comparison, with the speeds of sound from Voigt's averages of VASP's r²SCAN+rVV10 elastic constants. For those a learned potential proposed how the ions follow a strain.", "known_error": "For about 75 oxides and nitrides, the value at 300 K was a median 1.0 times the measured one, and 0.7 to 1.6 for eight in ten. Such cells' Young's moduli average about a fifth under the measured ones, so the speeds are probably a tenth low.", "longitudinal_and_transverse_speeds_km_per_s": [5.66, 3.17], "at_300_k_w_per_m_k": 0.98, "at_high_temperature_w_per_m_k": 1.1}, "thermodynamics": {"method": "Our harmonic sums over the same r²SCAN+rVV10 modes of our DFT code, at constant volume.", "known_error": "They weren't checked against measurements. They leave out anharmonicity, expansion, the glass transition and the configurational entropy.", "heat_capacity_j_per_g_k": {"100 K": 0.19, "150 K": 0.285, "200 K": 0.367, "250 K": 0.436, "300 K": 0.493, "400 K": 0.577, "500 K": 0.632, "600 K": 0.668}, "vibrational_entropy_at_300_k_j_per_k_and_mole_of_atoms": 16.2, "zero_point_energy_mev_per_atom": 94.2}, "vibrations": {"method": "Our sums over the same harmonic r²SCAN+rVV10 modes and Allen–Feldman diffusivities of our DFT code, with the cells pooled. A participation ratio is 1 where all atoms share a mode's energy equally.", "known_error": "They weren't checked against measurements. In four cells of various glasses, VASP's wavenumbers agreed within about 5 cm⁻¹ (root mean square). So small a cell describes the lowest band poorly, and overstates a localised mode's participation ratio.", "columns": ["per cent of the modes", "their mean diffusivity in mm²/s", "per cent of the conductivity at 300 K", "their mean participation ratio at Γ", "per cent of the infrared intensity at Γ, by the Born charges of every cell"], "by_wavenumber_per_cm": {"0 to 100": [9.7, 0.439, 18.5, 0.1, 1.1], "100 to 200": [11.4, 0.45, 21.5, 0.35, 2.4], "200 to 300": [11.8, 0.441, 20.1, 0.42, 2.2], "300 to 400": [12.3, 0.397, 17.0, 0.43, 4.0], "400 to 500": [10.6, 0.322, 10.4, 0.41, 6.3], "500 to 600": [7.8, 0.228, 4.5, 0.33, 5.7], "600 to 700": [7.4, 0.195, 3.0, 0.26, 9.2], "700 to 800": [7.0, 0.157, 1.8, 0.22, 11.7], "800 to 900": [6.5, 0.157, 1.3, 0.16, 17.9], "900 to 1000": [6.8, 0.172, 1.1, 0.15, 16.6], "1000 to 1100": [4.8, 0.185, 0.7, 0.1, 12.3], "1100 to 1200": [2.5, 0.097, 0.1, 0.05, 4.3], "1200 to 1300": [0.5, 0.031, 0.0, 0.03, 1.5], "1300 to 1400": [0.2, 0.033, 0.0, 0.03, 0.7], "1400 to 1500": [0.2, 0.043, 0.0, 0.03, 1.1], "1700 to 1800": [0.1, 0.02, 0.0, 0.02, 0.5], "1800 to 1900": [0.3, 0.028, 0.0, 0.02, 2.2], "1900 to 2000": [0.1, 0.022, 0.0, 0.02, 0.3]}}, "dielectric_response": {"method": "Perturbation theory in r²SCAN+rVV10 by our DFT code, on a shifted 2×2×2 mesh, with the ions' part from the harmonic modes at Γ. One soft mode can dominate that part in a cell, so these are medians over every cell.", "known_error": "These weren't themselves checked against measurements. In 356 oxide cells both constants were a median 2% above those of a method in VASP, whose static constant erred by about 25% against measured oxides. That one was 1.6 to 1.8 times too high for five of nine films with much La or Zr, and only 0.4 to 0.6 of the four highest measured constants, those of Nb₂O₅, SrTa₂O₆, LaLuO₃ and a bismuth borate.", "electronic_dielectric_constant": 3.35, "static_dielectric_constant": 9.84, "mean_born_charges_e": {"Al": 2.61, "B": 1.75, "Ba": 2.69, "N": -2.28, "O": -1.99, "Si": 3.01}}, "notes_on_the_results": {"caution": ["In these cells, as last relaxed in r²SCAN+rVV10 by our DFT code, boron has only two neighbours within 2 Å at 8 of 16 sites. The learned potential's fast quench often leaves such atoms, which a real glass needn't have. In r²SCAN+rVV10, cells with them typically have a harmonic mode at 1,800 to 2,100 cm⁻¹, which cells without them lack."]}, "run_times": ["r²SCAN+rVV10 relaxation, perturbation theory with a field and Allen–Feldman sums in our DFT code, 6 runs (96 to 103 atoms): 375 to 532 s each on 16 vCPUs (AMD EPYC)."]}